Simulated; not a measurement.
{"formula": "SrGaTaO5", "space_group": "C2/c", "property": "point defect", "of": {"defect": "W on Ta's site"}, "method": {"name": "HSE06 supercell at one k-point, with the atoms held where r²SCAN left them after a search in PBEsol, and corrected for its size", "program": "VASP 6.6.1, with our DFT code for the band gap and the permittivities, and pydefect 0.10.1 for the correction"}, "notes": ["Charges from +1 to −3 were calculated, in a supercell of 80 atoms whose images lie 10.5 Å apart. There, at one mean-value k-point, away from Γ, VASP relaxed 21 defect structures with PBEsol, and then, with r²SCAN, the best at each charge that the defect held. A relaxation stops, often at its first step in the second functional, once it is predicted to gain under 4 meV more in the first or 8 meV in the second, and that gain is counted. One that runs out of steps may have up to 50 meV left. The size correction (after Kumagai and Oba) uses a static permittivity of 13 to 38 by axis.", "Each charge's spin was chosen at a k-point that splits degenerate levels, and in PBEsol unless another came close there, so a higher one may be the true one. Only the nearest neighbours are listed, so longer bonds may be left out.", "In such a compound of Ta, HSE06's gap may be too wide as well as too narrow, and the levels' depths err with it.", "Spin–orbit coupling is left out, though it is strong in the 5d shell of W, so any level or spin that involves that shell is less sure.", "The remaining notes are on the crystal's structure and ground state.", "In a wide-gap oxide of Ti, V, Nb, Ta, Mo or W, the gap in r²SCAN is typically 0 to 15% below the measured edge of absorption, by our tests."], "caution": "Some of these results are doubtful; see the notes after them.", "values": {"host_band_gap_eV": 5.22, "stable_charges": [1, 0, -1, -2], "transition_levels": [{"charges": "+1/0", "above_valence_band_eV": 3.67, "below_conduction_band_eV": 1.56}, {"charges": "0/-1", "above_valence_band_eV": 4.39, "below_conduction_band_eV": 0.84}, {"charges": "-1/-2", "above_valence_band_eV": 5.18, "below_conduction_band_eV": 0.04}]}, "structure": {"cell": {"a": 6.912, "b": 9.239, "c": 7.482, "beta": 113.98}, "sites": [["Sr", "4e", 0, 0.3301, 0.25], ["Ga", "4e", 0, 0.6864, 0.25], ["Ta", "4a", 0, 0, 0], ["O", "4e", 0, 0.062, 0.25], ["O", "8f", 0.0961, 0.2008, 0.5999], ["O", "8f", 0.2003, 0.4402, 0.9129]], "relaxed_in": "r²SCAN", "starting_structure": "a calculated one from the Alexandria database"}, "ground_state": {"method": "r²SCAN", "program": "our DFT code", "energy_above_hull_meV_per_atom": 0, "magnetic_order": "none"}, "notes_on_the_results": {"notes": ["VASP then ran HSE06 on five of the defect's structures and on the perfect cell, with the atoms held. Those are the states that were stable in r²SCAN or might become so, with any other spin that lay lowest in PBEsol but that neither of the two could hold, and the hybrid hasn't tested any other charge. The valence-band top is the perfect cell's highest level, moved by r²SCAN's step from its k-point to the true top, and the gap of 5.2 eV is HSE06's by our DFT code. These values leave out spin–orbit coupling, which narrows the ground state's gap by 0.05 eV.", "As the Fermi level rises through the gap, the defect's charge goes from +1 to 0, then −1, then −2. (+1/0) lies 3.67 eV above the valence-band top and 1.56 eV below the conduction-band bottom. (0/−1) lies 4.39 eV above the valence-band top and 0.84 eV below the conduction-band bottom. (−1/−2) lies 5.18 eV above the valence-band top and 0.04 eV below the conduction-band bottom.", "Counting from the valence-band top, the study from r²SCAN's energies, in the same gap, has (+1/0) at 3.86 eV; (0/−1) at 4.43 eV; (−1/−2) at 5.07 eV.", "At a charge of +1, it has 6 O at 1.89 to 1.96 Å, where Ta had 6 O at 1.96 to 2.01 Å. At a charge of 0, with one unpaired electron and 83% of the atoms' spin on one W, it has 6 O at 1.92 to 2.02 Å, where Ta had 6 O at 1.96 to 2.01 Å. At a charge of −1, with two unpaired electrons and 86% of the atoms' spin on one W, it has 6 O at 1.99 to 2.06 Å, where Ta had 6 O at 1.96 to 2.01 Å. At a charge of −2, with three unpaired electrons and 80% of the atoms' spin on one W, it has 6 O at 1.99 to 2.10 Å, where Ta had 6 O at 1.96 to 2.01 Å.", "In HSE06 some of the charge is in a band at a charge of −3, so that state is left out.", "At a charge of −2, HSE06 leaves a force of 0.8 eV/Å, net of any in the perfect cell, on an atom, so that state might gain up to some tenths of an eV by relaxing.", "Where W has a partly filled d or f shell, its levels are less sure, since its structures and spins come from semilocal functionals, and a hybrid too can misplace such a shell. That near the conduction-band bottom, and at so high a charge, (−1/−2) may not lie in the gap at all, given the error of the correction for the cell's size."], "on_the_method": {"known_error": "Twenty donors' levels were 0.13 eV from measured ones on average, but the eight deeper than 0.1 eV were 0.3 off and the worst 1.2."}}, "run_times": {"this_property": ["Our DFT code, r²SCAN single point (16 atoms, 45 k-points): 3 s on 4 vCPUs (AMD EPYC 9R05).", "Our DFT code, HSE06 single point with band energies (16 atoms, 24 k-points, bands at 1 k-point): 41 s on 16 vCPUs (AMD EPYC).", "Our DFT code, r²SCAN single point with band energies (16 atoms, 100 k-points, bands at 4 k-points): 12 s on 4 vCPUs (Intel Xeon 6975P-C).", "Our DFT code, r²SCAN DFPT Γ-point phonons, permittivity and Born charges with their ground state (16 atoms, 45 k-points, further k-points of its own for the field's response): 27 s on 16 vCPUs (AMD EPYC).", "pydefect, finite-size charge corrections, 28 runs: 2 to 4 s each on 4 vCPUs (AMD EPYC), summing to 70 s.", "Its runs, timed or not, include those on the perfect crystal, and the semilocal search for the defect's structures."]}}